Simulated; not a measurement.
{"formula": "BaMn2P2", "space_group": "I4/mmm", "property": "relaxed structure and ground state", "method": {"name": "PBE", "program": "dft", "in_general": "The crystal is relaxed with density functional theory in a plane-wave PAW code, using PBE, a GGA functional, with spin. DFT starts from a learned potential's guess (PET-MAD or PET-OMat) where that lies near the starting structure, and from the starting structure too where the guess goes far. A few collinear magnetic orders are tried wherever a moment survives, and the relaxation keeps the starting symmetry unless such an order lowers it. All this is at 0 K, for perfectly ordered crystals, without zero-point energy, spin–orbit coupling, a Hubbard U or long-range dispersion forces."}, "values": {"volume_Å3_per_atom": 20.0, "density_g_per_cm3": 5.13, "formation_energy_eV_per_atom": -0.797, "band_gap_eV": 0.0, "magnetic_order": "antiferromagnetic", "net_spin_moment_μB_per_formula_unit": 0.0, "largest_atomic_spin_moment_μB": 2.87}, "structure": {"cell": {"a": 3.946, "c": 12.84}, "sites": [["Ba", "2a", 0, 0, 0], ["Mn", "4d", 0, 0.5, 0.25], ["P", "4e", 0, 0, 0.351]], "relaxed_in": "PBE", "starting_structure": "a measured one from the Crystallography Open Database", "before_relaxation": {"space_group": "I4/mmm", "cell": {"a": 4.037, "c": 13.061}, "sites": [["Ba", "2a", 0, 0, 0], ["Mn", "4d", 0, 0.5, 0.25], ["P", "4e", 0, 0, 0.357]]}}, "measured": ["The calculation began from the structure of COD 7221162 (Zeitschrift fuer Naturforschung, Teil B. Anorganische Chemie, Organische Chemie (33,1978-41,1986) 35 141 1980)."], "notes_on_the_results": {"notes": ["Relaxed BaMn₂P₂: space group I4/mmm, 5 atoms in the primitive cell, 20.00 Å³ per atom, 5.13 g/cm³", "Neighbours: Ba has 8 P at 3.38 Å [BaP₈ cube]. Mn has 4 P at 2.36 Å and 4 Mn at 2.79 Å [MnP₄ tetrahedron]. P has 4 Mn at 2.36 Å and 4 Ba at 3.38 Å. The shortest Ba–Mn distance is 3.77 Å and Ba–Ba 3.95 Å.", "Formation energy: −0.797 eV per atom, from bcc Ba (space group Im-3m), α-Mn (space group I-43m, taken as ferrimagnetic, unlike the real metal) and black P (space group Cmce; measured enthalpies usually start from red P or else from white P, which lies higher).", "Magnetism: antiferromagnetic, with no net moment. Spins are opposed in all of the Mn–Mn pairs at 2.79 Å and in none at 3.95 Å. The spins form alternating (101) layers, 1.9 Å apart. The moments within atomic spheres, whose radii are about 0.4 of each atom's shortest bond and so grow with it, are Mn ±2.87 μB.", "This is the lowest state found from 22 collinear starts. On one structure close to the final one, rougher runs with fewer k-points give the states these energies in meV per Mn, by the share of Mn–Mn pairs that are opposed: this order (all at 2.79 Å and all at 6.42 Å), −153; all at 2.79 Å and none at 6.42 Å, −129; half at 2.79 Å and half at 6.42 Å, −46; half at 2.79 Å and none at 6.42 Å, −4.2; parallel (1.7 μB on Mn), 0. With each relaxed and with the full k-points, this state lies 21 meV per Mn below parallel spins. The list leaves out further states, from +6.4 up.", "Band gap (PBE): none, as the valence and conduction bands overlap, by at least 0.03 eV. The density of states at the Fermi level, averaged over about 0.1 eV, is 0.20 per eV per atom."]}, "run_times": {"this_calculation": ["The learned potential PET-OMat, first guess at the structure, which DFT may not use (5 atoms): 7 s on 4 vCPUs (AMD EPYC).", "PBE single point, 29 runs: from 3 s (5 atoms, 400 k-points, light settings) to 12 s (5 atoms, 972 k-points, spin-polarised) on 4 vCPUs (AMD EPYC), summing to 2.6 min.", "PBE single point, 4 runs (spin-polarised, light settings): from 4 s (10 atoms, 288 k-points) to 17 s (20 atoms, 128 k-points) on 16 vCPUs (AMD EPYC), summing to 32 s.", "PBE relaxation, 3 runs (5 atoms, 400 k-points, spin-polarised): from 8 s to 10 s (both of those: 5 steps) on 4 vCPUs (AMD EPYC), summing to 26 s.", "PBE relaxation, 2 runs (10 atoms, 196 k-points, spin-polarised): 6 s (6 steps) and 17 s (5 steps) on 16 vCPUs (AMD EPYC).", "PBE single point with band energies, 2 runs (5 atoms, 972 k-points, spin-polarised): 9 s (bands at 16 k-points) and 22 s (bands at 210 k-points) on 4 vCPUs (AMD EPYC).", "PBE single point with band energies (5 atoms, 972 k-points, bands at 626 k-points, spin-polarised): 21 s on 16 vCPUs (Intel Xeon).", "Together these used 35 vCPU-minutes."]}}